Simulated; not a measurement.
{"formula": "Sr2Pd4InSn3", "space_group": "P-4m2", "property": "plasma frequency and Fermi velocity", "method": {"name": "r²SCAN", "program": "The DFT code and BoltzTraP2 26.3.1", "known_error": "In our tests on 28 metals, its plasma frequencies missed the measured ones by 13% in the median and were mostly too high, most of all in the magnets Fe and FeSn, at 1.7 and 2.6 times the measured."}, "notes": ["BoltzTraP2 interpolated the bands from 1470 irreducible k-points. The sums over the Fermi surface are at 300 K, without spin–orbit coupling. The plasma frequency is Drude's, unscreened. All electrons are taken to have one mean free path λ, which isn't calculated. Correlations that make electrons heavier are left out."], "structure": {"cell": {"a": 4.644, "c": 10.786}, "sites": [["Sr", "2g", 0, 0.5, 0.2437], ["Pd", "1a", 0, 0, 0], ["Pd", "1b", 0.5, 0.5, 0], ["Pd", "2g", 0, 0.5, 0.6321], ["In", "1c", 0.5, 0.5, 0.5], ["Sn", "1d", 0, 0, 0.5], ["Sn", "2g", 0, 0.5, 0.8784]], "relaxed_in": "r²SCAN", "starting_structure": "a calculated one from the Alexandria database"}, "values": {"plasma_frequency_eV": 4.75, "rms_fermi_velocity_1e5_m_per_s": 6.3, "resistivity_times_mean_free_path_1e-16_ohm_m2": 14.2, "lowest_plasma_frequency_eV": 3.82, "highest_plasma_frequency_eV": 5.16, "resistivity_times_mean_free_path_along_best_axis_1e-16_ohm_m2": 11.6, "resistivity_times_mean_free_path_along_worst_axis_1e-16_ohm_m2": 26.0}, "ground_state": {"method": "r²SCAN", "program": "dft", "energy_above_hull_meV_per_atom": 0, "magnetic_order": "none"}, "notes_on_the_results": {"notes": ["The plasma frequency is 5.16 eV in the ab plane and 3.82 along c, with a root mean square of 4.75. On their own k-mesh, these sums have 0.51 states per eV and atom at the Fermi level.", "The resistivity times λ is 11.6 × 10⁻¹⁶ Ω m² in the ab plane and 26.0 along c, with a harmonic mean of 14.2."]}, "run_times": {"this_property": ["r²SCAN single point with band energies (10 atoms, 196 k-points, bands at 40 k-points): 33 s on 4 vCPUs (AMD EPYC).", "r²SCAN single point with band energies, 9 runs (10 atoms, 196 k-points): from 16 s (bands at 98 k-points) to 54 s (bands at 594 k-points) on 16 vCPUs (AMD EPYC), summing to 5.7 min.", "BoltzTraP2, band interpolation and Boltzmann transport, 5 runs (10 atoms, 8 bands): from 6 s (98 irreducible k-points) to 25 s (1,470 irreducible k-points) on 4 vCPUs, summing to 54 s.", "Together these used 97 vCPU-minutes."]}}